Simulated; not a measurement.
{"formula": "Sr4Bi3", "space_group": "I-43d", "property": "electric field gradients and quadrupole couplings", "method": {"name": "r²SCAN+rVV10", "program": "dft", "known_error": "In our tests on 74 crystals, 83 quadrupole couplings of various elements lay typically 10% from the measured ones, and within 25% four times in five, though small ones can be far off."}, "notes": ["The gradients are for atoms at rest. Vzz is the tensor's principal value of largest size. A coupling is the size of eQVzz/h, for the isotope's tabulated quadrupole moment Q (Stone, IAEA, INDC(NDS)-0833, 2021, and for Bi arXiv:2503.19488). The gradients are calculated with harder PAW data than usual, which can change the gradients at elements other than Bi by about a tenth.", "Spin–orbit coupling is left out, which can move the gradients at and beside Bi. In our tests it moved some heavy elements' by next to nothing, and Bi's in Bi₂Se₃ by over half.", "The remaining notes are on the crystal's structure and ground state.", "A real form can lie above another if it is made at high pressure or temperature. DFT can also misrank two forms, as r²SCAN puts rutile above anatase, and hcp Co above bcc."], "caution": "Some of these results are doubtful; see the notes after them.", "structure": {"cell": {"a": 10.104}, "sites": [["Sr", "16c", 0.0731, 0.0731, 0.0731], ["Bi", "12a", 0.375, 0, 0.25]], "relaxed_in": "r²SCAN+rVV10", "starting_structure": "a measured one from the Crystallography Open Database"}, "values": {"sites": {"Sr": {"Vzz_1e21_V_per_m2": -1.75, "asymmetry": 0.0, "isotope": "87Sr", "quadrupole_coupling_size_MHz": 12.9, "highest_NQR_line_MHz": 2.15}, "Bi": {"Vzz_1e21_V_per_m2": 11.2, "asymmetry": 0.0, "Vzz_axis": "along ⟨100⟩", "isotope": "209Bi", "quadrupole_coupling_size_MHz": 114, "highest_NQR_line_MHz": 19.0}}}, "ground_state": {"method": "r²SCAN+rVV10", "program": "dft", "energy_above_hull_meV_per_atom": 22, "magnetic_order": "none"}, "notes_on_the_results": {"notes": ["Among the atoms of Bi, Vzz lies along 3 different directions.", "By Löwdin's projections, Bi's p orbital along the axis of Vzz holds 1.27 electrons, and the two across it 1.30 each on average. These counts move charge from anions to cations, so they compare only between sites with like neighbours, and to about 0.03 electron. In our tests an imbalance of under 0.2 electron followed the gradient poorly.", "At Sr, a coarser mesh of k-points may change the gradient by up to a quarter, or by 0.04 × 10²¹ V/m² where it is small.", "The remaining notes are on the crystal's structure and ground state.", "The crystal lies 22 meV per atom above another structure of this formula, one built by analogy with a form of Sr₄As₃, in space group Pbam.", "Spin–orbit coupling takes the ground state's density of states at the Fermi level from 0.81 to 0.40 per eV per atom. So large a change may come from a sharp peak, and is then unreliable."]}, "run_times": {"this_property": ["r²SCAN+rVV10 single point with electric field gradients (14 atoms, 8×8×8 k-mesh, 800 eV cutoff): 42 s on 16 vCPUs (AMD EPYC).", "r²SCAN+rVV10 single point with electric field gradients (14 atoms, 6×6×6 k-mesh, 800 eV cutoff): 95 s on 4 vCPUs (AMD EPYC).", "r²SCAN+rVV10 single point (14 atoms, 6×6×6 k-mesh): 52 s on 4 vCPUs (AMD EPYC).", "Together these used 21 vCPU-minutes."]}}